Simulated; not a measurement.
{"formula": "AlSnS2", "space_group": "C2/c", "property": "relaxed structure and formation energy", "method": {"name": "r²SCAN+rVV10", "program": "dft"}, "notes": ["DFT took every step of the relaxation. No distortion of lower symmetry was looked for, except any that an order of spins or orbitals brings, so the crystal may be unstable against one.", "The values with spin–orbit coupling rest on a further run, with no atom moved. All the others leave it out.", "The hull is built from a list of measured and predicted phases of these elements, in the same method. Most of those were relaxed by a learned potential and then loosely by DFT, which in a few left the potential's cell as it was.", "A label such as Al1 counts that element's sites, in the structure's order.", "The formation energy is relative to fcc Al, grey Sn and orthorhombic S₈.", "Our list of phases has no other structure of this formula, so none was compared."], "caution": "Some of these results are doubtful; see the notes after them.", "structure": {"cell": {"a": 10.112, "b": 10.195, "c": 15.135, "beta": 89.21}, "sites": [["Al", "8f", 0.1169, 0.2461, 0.1624], ["Al", "8f", 0.123, 0.0075, 0.8267], ["Sn", "8f", 0.072, 0.4269, 0.5625], ["Sn", "8f", 0.231, 0.3015, 0.3813], ["S", "4e", 0, 0.3808, 0.25], ["S", "4e", 0, 0.8548, 0.25], ["S", "8f", 0.0266, 0.136, 0.4232], ["S", "8f", 0.2436, 0.3821, 0.0781], ["S", "8f", 0.2465, 0.3815, 0.7608]], "relaxed_in": "r²SCAN+rVV10", "before_relaxation": {"source": "a calculated one from the Alexandria database", "space_group": "C2/c", "cell": {"a": 10.234, "b": 10.287, "c": 15.744, "beta": 90.56}, "sites": [["Al", "8f", 0.1152, 0.2495, 0.1669], ["Al", "8f", 0.1238, 0.0042, 0.8244], ["Sn", "8f", 0.0751, 0.4266, 0.56], ["Sn", "8f", 0.2276, 0.3038, 0.3802], ["S", "4e", 0, 0.3849, 0.25], ["S", "4e", 0, 0.8586, 0.25], ["S", "8f", 0.0271, 0.1373, 0.4177], ["S", "8f", 0.2421, 0.3809, 0.084], ["S", "8f", 0.2472, 0.3772, 0.7575]]}}, "values": {"formation_energy_eV_per_atom": -0.817, "energy_above_hull_meV_per_atom": 104, "cohesive_energy_eV_per_atom": 4.16, "band_gap_eV": 0.19, "gap_is_direct": false, "least_direct_gap_eV": 0.27, "density_g_per_cm3": 3.57, "volume_Å3_per_atom": 24.38, "magnetic_order": "none", "formation_energy_with_spin_orbit_eV_per_atom": -0.814, "band_gap_with_spin_orbit_eV": 0.18, "least_direct_gap_with_spin_orbit_eV": 0.26, "dimensions_of_bonding": 3, "is_polar": false, "nearest_neighbours_Å": {"Al–S": 2.22, "Sn–S": 2.62}, "neighbours": {"Al1 and Al2": "4 S at 2.22 to 2.28 Å [AlS₄ tetrahedron, angles 99 to 120°]", "Sn1": "1 S at 2.62 Å and 3 Sn (1 at 2.83, 1 at 3.19 and 1 at 3.41 Å) [2 more S at 3.52 to 3.53 Å]", "Sn2": "4 S at 2.73 to 3.39 Å and 2 Sn at 3.19 and 3.41 Å [SnS₄, all to one side, with angles of 67 to 146°; 1 more S at 3.71 Å]", "S1": "2 Al at 2.24 Å (104° apart) and 2 Sn at 3.19 Å", "S2": "2 Al at 2.22 Å (101° apart)", "S3, S4 and S5": "2 Al at 2.23 to 2.28 Å (103 to 106° apart) and 1 Sn at 2.62 to 2.85 Å"}, "shortest_distances_of_other_pairs_Å": {"Al–Al": 3.43, "Al–Sn": 3.44}, "lowest_mixture_of_other_formulas": [{"formula": "Al2Sn2S5", "space_group": "Pna2_1", "share_of_atoms": 0.562, "formation_energy_eV_per_atom": -0.937, "structure_is_by_analogy": true}, {"formula": "Al2S3", "space_group": "I4_1/amd", "share_of_atoms": 0.312, "formation_energy_eV_per_atom": -1.26, "structure_is_from": "the Materials Project"}, {"formula": "Sn", "share_of_atoms": 0.125}], "energy_above_that_mixture_meV_per_atom": 104, "lower_form_from_a_second_start": {"space_group": "C2/c", "cell": {"a": 10.711, "b": 9.643, "c": 15.266, "beta": 90.67}, "sites": [["Al", "8f", 0.1135, 0.2895, 0.1721], ["Al", "8f", 0.1189, -0.0272, 0.8375], ["Sn", "8f", 0.1163, 0.4143, 0.4989], ["Sn", "8f", 0.328, 0.3198, 0.3818], ["S", "4e", 0, 0.4343, 0.25], ["S", "4e", 0, 0.8833, 0.25], ["S", "8f", -0.0101, 0.147, 0.4216], ["S", "8f", 0.2525, 0.3928, 0.0805], ["S", "8f", 0.2554, 0.342, 0.7446]]}}, "notes_on_the_results": {"notes": ["With a gap as narrow as this crystal's, r²SCAN+rVV10 can put the wrong valley lowest, as it does in Ge.", "Through its 4 S, Al1 shares edges with 2 Sn, and corners with 4 Al (Al–S–Al 103 to 106°) and 1 Sn. Through its 4 S, Al2 shares an edge with 1 Sn, and corners with 4 Al (Al–S–Al 101 to 106°) and 3 Sn. Through its 1 S, Sn1 shares corners with 2 Al. Through its 4 S, Sn2 shares edges with 3 Al, and corners with 2 Al and 2 Sn (Sn–S–Sn 151 to 162°).", "Started from a learned potential's guess instead, DFT relaxes the crystal into another form, with space group C2/c and 24.64 Å³ per atom, which is 26 meV per atom lower, and which the energy above the hull doesn't count.", "Neighbours in that form: Al1 and Al2 have 4 S at 2.21 to 2.30 Å [AlS₄ tetrahedron, angles 101 to 117°]. Sn1 has 2 S at 2.66 and 3.14 Å and 3 Sn (1 at 2.96, 1 at 2.99 and 1 at 3.04 Å). Sn2 has 2 S at 2.63 and 2.81 Å and 2 Sn at 2.96 and 3.04 Å [2 more S at 3.58 to 3.65 Å]. S1 has 2 Al at 2.21 Å (102° apart). S2 has 2 Al at 2.30 Å (106° apart) and 2 Sn at 2.81 Å. S3 has 2 Al at 2.22 and 2.26 Å (105° apart) and 1 Sn at 3.14 Å. S4 and S5 have 2 Al at 2.24 to 2.28 Å (105 to 108° apart) and 1 Sn at 2.63 to 2.66 Å. The shortest Al–Al distance is 3.42 Å and Al–Sn 3.66 Å.", "The other values and the later notes are of the crystal, and not of that form.", "No moments survive from a start with parallel spins.", "The band gap is indirect, from a point near k = (0.83, 0.06, 0.33) to a point near k = (0.15, 0, 0.36). The least direct gap lies at a point near k = (0.84, 0, 0.33). Here k is in the reciprocal axes of the conventional cell.", "Spin–orbit coupling changes the gap by at most a third, and on average narrows the direct gaps by under a third of the least one, so the bands are taken not to be inverted by it.", "In r²SCAN+rVV10, a gap as narrow as this crystal's is often half the real one, or less."], "on_the_method": {"known_error": "On compounds with a large volume per atom in our tests, it missed measured formation enthalpies by 0.06 eV per atom and volumes by 1.7% on average. Its competing phases and elements may have used any of our builds. Put on one zero, their energies agreed within 0.13 meV per atom in nine of ten, but about one magnetic run in fifty ended in another state."}}, "run_times": {"relaxation_and_ground_state": ["The learned potential PET-MAD, first guess at the structure, which DFT may not use (32 atoms): 16 s on 4 vCPUs (AMD EPYC).", "r²SCAN+rVV10 single point, 9 runs (32 atoms): from 4 s (16 k-points, light settings) to 22 s (16 k-points, spin-polarised, light settings) on 16 vCPUs, summing to 2.4 min.", "r²SCAN+rVV10 relaxation, 3 runs (32 atoms): from 20 s (16 k-points, 7 steps) to 51 s (30 k-points, 12 steps) on 16 vCPUs (Intel Xeon), summing to 1.9 min.", "r²SCAN+rVV10 single point with band energies, 4 runs (32 atoms, 30 k-points): from 9 s (bands at 27 k-points) to 36 s (bands at 40 k-points) on 16 vCPUs, summing to 74 s.", "r²SCAN+rVV10+SOC single point with band energies, 2 runs (32 atoms, 16 k-points): 47 s (bands at 14 k-points) and 58 s (with a search for the band edges over many further k-points) on 16 vCPUs (Intel Xeon).", "Together these used 2.0 vCPU-hours."]}}